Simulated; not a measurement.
{"formula": "Sn2MoF8", "space_group": "P-1", "property": "band gap", "method": {"name": "HSE06, without phonons or spin–orbit coupling", "program": "dft", "known_error": "In our one test on a magnet of a 4d or 5d metal HSE06's gap was about 2 eV wider than the measured one, and in 44 magnetic insulators of 3d metals it missed by 0.7 eV on average."}, "notes": ["Those differ slightly, which adds to the error of any difference between the runs, and can by itself fail a check.", "Spin–orbit coupling, which is left out, may change this gap.", "An atomic sphere holds only a third to three quarters of a 4d or 5d ion's spin.", "Coordinates of k are in the reciprocal axes of the conventional cell.", "The remaining notes are on the crystal's structure and ground state.", "r²SCAN+U+rVV10 can choose the wrong magnetic order, or give one to a crystal that really has none.", "With a U, an order of the d orbitals can distort a crystal far more than it really does."], "caution": "The crystal's structure or ground state is in some doubt; see the notes after the results.", "structure": {"cell": {"a": 5.09, "b": 5.304, "c": 6.807, "alpha": 74.56, "beta": 70.3, "gamma": 87.02}, "sites": [["Sn", "2i", 0.3154, 0.3974, 0.3339], ["Mo", "1a", 0, 0, 0], ["F", "2i", 0.1085, 0.7044, 0.5095], ["F", "2i", 0.1707, 0.6501, 0.0801], ["F", "2i", 0.2403, 0.1407, 0.1182], ["F", "2i", 0.2859, 0.0992, 0.7183]], "relaxed_in": "r²SCAN+U+rVV10 (U = 2.7 eV on Mo)", "starting_structure": "a calculated one from the Alexandria database"}, "values": {"band_gap_eV": 2.21, "gap_type": "direct", "valence_top_at": "zone-boundary point k = (0.5, −0.5, 0)", "conduction_bottom_at": "zone-boundary point k = (0.5, −0.5, 0)", "least_direct_gap_eV": 2.21, "band_gap_with_spin_orbit_eV": null, "sizes_of_the_largest_moments_within_atomic_spheres_μB": {"Mo": 1.09}}, "ground_state": {"method": "r²SCAN+U+rVV10", "program": "dft", "energy_above_hull_meV_per_atom": 75, "band_gap_eV": 1.83, "band_gap_with_spin_orbit_eV": 1.84, "magnetic_order": "ferromagnetic", "kind_of_order_is_decided_in_this_method": false}, "notes_on_the_results": {"notes": ["Both edges belong to the majority spin.", "HSE06 with spin–orbit coupling isn't set up here for magnets. The change that the coupling makes in r²SCAN+U+rVV10 would leave a gap of 2.21 eV, but what it does to this partly filled shell there needn't hold in HSE06.", "The remaining notes are on the crystal's structure and ground state.", "The crystal's relaxation began in space group C2/m with 11 atoms in the primitive cell, and didn't keep that symmetry.", "Started from a learned potential's guess instead, DFT relaxes the crystal into another form, with space group P-1 and 14.43 Å³ per atom, which is 14 meV per atom lower, and which the energy above the hull doesn't count.", "The magnetic order is undecided, since the lowest states are too close to rank with confidence.", "The gap depends on the order: in r²SCAN+U+rVV10 and on the same k-points, another state, with opposed spins and no net moment, has a gap that is 0.16 eV wider.", "The gap in r²SCAN+U+rVV10 may be too narrow, but a U on Mo or W can also open a gap in a crystal that is really a metal."]}, "run_times": {"this_property": ["HSE06 single point with band energies (11 atoms, 48 k-points, bands at 6 k-points, spin-polarised): 41 s on 16 vCPUs (AMD EPYC).", "PBEsol+U single point, 2 runs (11 atoms, 18 k-points, spin-polarised): 8 s each on 4 vCPUs (AMD EPYC).", "PBEsol+U search for the lowest filling of the orbitals (11 atoms, 18 k-points, spin-polarised, light settings): 42 s on 4 vCPUs (AMD EPYC).", "HSE06 single point with band energies (11 atoms, 48 k-points, bands at 6 k-points, spin-polarised): 2.8 min on 16 vCPUs (AMD EPYC).", "Together these used 59 vCPU-minutes."]}}